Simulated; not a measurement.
{"formula": "Cs3Y2Br9", "space_group": "R-3c", "property": "lattice thermal conductivity", "of": {"temperature_K": 300}, "method": {"name": "the phonons' Boltzmann equation with three-phonon, four-phonon and isotope scattering, and wave-like tunnelling between branches, on forces from r²SCAN+rVV10", "program": "The DFT code, phono3py 4.13 and FourPhonon 1.3, with our own scripts for the force constants", "known_error": "In our test of r²SCAN near 300 K on 7 crystals with such strongly damped phonons, it was typically a factor of 1.4 from the measured value, and mostly too low."}, "notes": ["The conductivity is a mean over directions, for the perfect lattice as it is at 0 K, whether or not that survives to this temperature.", "The force constants were fitted to the forces in 50 randomly displaced supercells, with Born charges found by perturbation theory with r²SCAN.", "The strongest bonds set the cubic forces' share, which says little of a loosely held atom.", "The carriers' medians are weighted by the heat that each mode carries, and that of the free path needn't be the product of the other two. These medians follow whichever modes still carry the heat, so more scattering can raise them.", "Branches are counted from the lowest at each wavevector.", "The phonons' mesh has 225 wavevectors, and a listed mode's share of the heat is that of all its equivalent wavevectors together. The modes nearest Γ also stand for the longer waves that the mesh misses, so their shares, and those of the lowest frequencies, depend on the mesh. The four-phonon rates are sampled at random, so the lifetime and share of a mode that is scattered mostly that way can be far off.", "Tunnelling between branches is in the conductivity, and is left out of the shares of the heat and of the medians.", "An element's sites are numbered in the order in which the structure lists them.", "Wavevectors q are in the reciprocal axes of the conventional cell.", "The remaining notes are on the crystal's structure and ground state.", "The gap of a halide in r²SCAN+rVV10 is typically 25 to 35% too narrow, by our tests."], "caution": "Some of these results are doubtful; see the notes after them.", "structure": {"cell": {"a": 13.521, "c": 19.125}, "sites": [["Cs", "18e", 0.3379, 0, 0.25], ["Y", "12c", 0, 0, 0.149], ["Br", "18e", 0.8408, 0, 0.25], ["Br", "36f", 0.0064, 0.1805, 0.4157]], "relaxed_in": "r²SCAN+rVV10", "starting_structure": "a measured one from the Crystallography Open Database"}, "values": {"conductivity_W_per_m_K": 0.31, "conductivity_by_axis_W_per_m_K": {"a": 0.29, "b": 0.29, "c": 0.36}, "isotopically_pure_conductivity_W_per_m_K": 0.32, "conductivity_in_100_nm_grains_W_per_m_K": 0.3, "conductivity_by_axis_within_one_100_nm_grain_W_per_m_K": {"a": 0.27, "b": 0.27, "c": 0.35}, "frequency_below_which_heat_is_carried_in_100_nm_grains_cm-1": {"50%": 26, "90%": 211}, "percent_of_heat_by_the_lowest_three_branches_in_100_nm_grains": 57, "lattice_thermal_diffusivity_mm2_per_s": 0.28, "isochoric_heat_capacity_MJ_per_m3_K": 1.12, "heat_carriers": {"median_free_path_nm": 4.6, "median_speed_km_per_s": 1.2, "median_lifetime_ps": 3.5, "percent_of_heat_capacity_that_carries_half_the_heat": 1.3}, "frequency_below_which_heat_is_carried_cm-1": {"50%": 24, "90%": 202}, "percent_of_heat_by_frequency_cm-1": {"0 to 25": 51, "25 to 50": 26, "50 to 75": 7, "75 to 100": 1, "100 to 125": 0, "125 to 150": 1, "150 to 175": 1, "175 to 200": 3, "200 to 225": 3, "225 to 250": 7}, "percent_of_heat_by_branch": {"1": 15, "2": 21, "3": 25, "4": 5, "5": 2, "6": 2, "7 to 84": 31}, "modes_that_carry_the_most_heat": [{"branch": 3, "at": "q = (1/5, 0, 0)", "equivalent_wavevectors": 6, "frequency_cm-1": 15, "speed_km_per_s": 2.6, "lifetime_ps": 12, "percent_of_heat": 8.0}, {"branch": 2, "at": "q = (1/5, 0, 0)", "equivalent_wavevectors": 6, "frequency_cm-1": 9, "speed_km_per_s": 1.5, "lifetime_ps": 19, "percent_of_heat": 4.2}, {"branch": 3, "at": "q = (0, 1/5, 1/3)", "equivalent_wavevectors": 6, "frequency_cm-1": 19, "speed_km_per_s": 2.2, "lifetime_ps": 6.1, "percent_of_heat": 2.7}, {"branch": 3, "at": "q = (1/5, 0, 1/3)", "equivalent_wavevectors": 6, "frequency_cm-1": 19, "speed_km_per_s": 2.2, "lifetime_ps": 5.7, "percent_of_heat": 2.5}, {"branch": 3, "at": "q = (1/5, 1/5, 0)", "equivalent_wavevectors": 6, "frequency_cm-1": 26, "speed_km_per_s": 2.4, "lifetime_ps": 5.4, "percent_of_heat": 2.4}, {"branch": 3, "at": "q = (1/5, 1/5, 1/3)", "equivalent_wavevectors": 12, "frequency_cm-1": 27, "speed_km_per_s": 2.1, "lifetime_ps": 3.5, "percent_of_heat": 2.3}, {"branch": 3, "at": "q = (0, 0, 1/3)", "equivalent_wavevectors": 2, "frequency_cm-1": 15, "speed_km_per_s": 2.4, "lifetime_ps": 9.1, "percent_of_heat": 2.0}, {"branch": 1, "at": "q = (1/5, 0, 0)", "equivalent_wavevectors": 6, "frequency_cm-1": 6, "speed_km_per_s": 1.1, "lifetime_ps": 17, "percent_of_heat": 2.0}], "heat_capacity_weighted_anharmonic_linewidth_percent_of_frequency": 6.0, "that_linewidth_without_four_phonon_scattering_percent": 3.6, "cubic_forces_at_classical_thermal_displacements_percent_of_harmonic": 24, "four_phonon_percent_of_heat_carrying_phonons_scattering": 22, "tunnelling_percent_of_conductivity": 39}, "ground_state": {"method": "r²SCAN+rVV10", "program": "dft", "energy_above_hull_meV_per_atom": 0, "magnetic_order": "none"}, "notes_on_the_results": {"notes": ["The conductivity would be 24% higher without four-phonon scattering, and unchanged in the relaxation-time approximation.", "Our own correction for the longest sound waves, which phono3py's mesh samples poorly, gives 8% of the conductivity.", "The grains' walls are taken to scatter every phonon. The conductivity in grains includes 0.12 W/(m K) of tunnelling, which was calculated again with the walls' scattering added to the modes' widths. The values by axis within one grain include tunnelling.", "Tunnelling isn't calculated again for the mean values without four-phonon scattering and with one isotope of each element, but is held at 0.12 W/(m K).", "By the fitted force constants, the lowest optical mode at Γ is 22 cm⁻¹, moving the atoms mostly perpendicular to c, with 98% of its kinetic energy on Br (64% on Br2 and 34% on Br1); and the lowest mode of the waves that double the cell, at q = (0, 1/2, 1), is 21 cm⁻¹, moving the atoms mostly along c, with 71% of its kinetic energy on Br (46% on Br2 and 25% on Br1), 19% on Y and 10% on Cs. Under 40 cm⁻¹ the fit can be off by tens of cm⁻¹, and can hide a weak instability. A mode can be low because its atoms are heavy, so these shares needn't show which atom is held most loosely.", "At 300 K its phonons are strongly damped. Heat then also shifts their frequencies, which is left out, and can change the value by a third or more.", "A separate calculation of its harmonic spectrum, by frozen waves, found no imaginary mode at its own wavevectors."]}, "run_times": {"this_property": ["Drawing of randomly displaced supercells: 2 s on 4 vCPUs (AMD EPYC).", "r²SCAN+rVV10 single point, 54 runs: from 10 s (84 atoms, 1 k-point) to 57 s (140 atoms, 4 k-points) on 16 vCPUs (AMD EPYC), summing to 20 min.", "r²SCAN DFPT permittivity and Born charges with their ground state (28 atoms, 3×3×3 k-mesh, further k-points of its own for the field's response): 33 s on 16 vCPUs (AMD EPYC).", "phono3py and FourPhonon, phonon Boltzmann transport with three-phonon scattering and randomly sampled four-phonon processes, after a fit of force constants to given forces (28 atoms, 225 three-phonon q-points): 5.0 min on 16 vCPUs (AMD EPYC).", "Together these used 6.9 vCPU-hours."]}}